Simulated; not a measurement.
{"fragment": "AlFI", "formula": "AlFI", "face": "RhAl(110)", "about": "Part of a network of reactions for the thermal atomic layer deposition of RhAl on itself. The slab was cut from the crystal at rev-vdW-DF2's lattice (a = 2.990 Å), and is 6.4 Å thick, with its lowest 50% of atoms held and Al and Rh outermost. In rev-vdW-DF2 it had the lowest surface energy of 8 endings of 5 low-index faces that aren't polar, each in its smallest cell, at chemical potentials midway between those of the film's equilibria with its two neighbouring solids. In rev-vdW-DF2's tests of this slab with Cl, CO and an adatom, a finer k-mesh than the energies' moved an energy of adsorption by up to 0.04 eV (2.3%), a wider cell (where the site was the same) by 0.009 eV (0.5%), and more held layers by 0.06 eV (3.7%), where the percentages are of those energies' mean size.", "method": "Plane-wave PAW DFT. rev-vdW-DF2 made the structures and vibrations, from starts that learned potentials proposed, and r²SCAN+rVV10, optB88-vdW and RPBE are single points on those structures. optB88-vdW is close kin to rev-vdW-DF2, so their agreement shows little, and RPBE has no dispersion, so it binds large fragments too weakly. A star marks what is adsorbed. Each fragment is alone in its cell on a clean face, where a film that grows is crowded and rough. Energies are electronic, with no zero-point energy unless they say so. The slab is Al32Rh32, with its lowest 32 atoms held, in a cell of 1.01 nm² by 22.5 Å, with a dipole correction. Its k-mesh is 2×2 shifted for structures and 3×3 for energies, which are extrapolated from a Gaussian smearing of 0.2 eV. Each energy had a search for lower electronic states. rev-vdW-DF2's also tested for a magnet, and the other methods have spin only where it found one. Free molecules and solids were relaxed in rev-vdW-DF2 too, in cells and meshes of their own, and each method has one cutoff for them and the slab. Atoms count as bonded within 1.22 times the sum of their covalent radii plus 0.1 Å, and hollows of different stacking aren't told apart. Wavenumbers are with the slab held still, so by the reduced mass the stretch of a bond to one of its atoms is too low, by up to about half where that atom is much the lighter.", "search": "The learned potential PET-MAD relaxed 112 starts, which were made by docking it at random sites. It then tried 64 changes to the lowest. Another learned potential relaxed 144 more starts. DFT relaxed 6 of the proposed structures.", "known_errors": ["Against 9 binding energies of H, O and small molecules on Ru, Rh and Ir, derived from measurements, the mean absolute error was 0.33 eV (29% of the mean size) in rev-vdW-DF2, 0.49 (43%) in r²SCAN+rVV10, 0.33 (29%) in optB88-vdW and 0.29 (25%) in RPBE. In rev-vdW-DF2, all of them were too strong. RPBE's error is mostly that of NH₃ and two alkanes, which it binds too weakly or not at all. In rev-vdW-DF2, 7 differences between them of over 0.2 eV (0.61 on average) were 25% off, and 100% had the right sign. So rev-vdW-DF2 missed our pass mark (0.2 eV and 25%, with differences under 50% off and 85% right in sign). Trends between faces are barely tested. No measured case had a halogen, a precursor or a large ligand, or was on Mo or a compound.", "In all 26 whole reactions that were checked against tabulated enthalpies (of metal halides, carbonyls and RuO₄), all four methods put the way from the gaseous precursor to the film too far uphill, by a mean 1.6 to 1.9 eV a molecule (47% to 57% of the mean size). Their spread doesn't show this error, and how it's shared among the steps is unknown.", "A random 75 early fragments were searched again, about three times as hard and from another seed. In rev-vdW-DF2 that found a state over 0.1 eV lower (3% of a mean formation energy) in 6 of them, by at most 0.8 eV. The larger ones among them had had about 50 to 65 starts on PET-MAD, where later ones have 112."], "first_starts_that_became_something_else_on_PET-MAD": {"AlF* + I*": 84, "AlI* + F*": 1}, "formation_energy_eV": {"reaction": "Al(solid) + HF(g) + HI(g) → AlFI* + H2(g)", "rev-vdW-DF2": -4.21, "r²SCAN+rVV10": -4.46, "optB88-vdW": -4.39, "RPBE": -3.49, "range": "0.97 eV, 23% of their mean size (0.25 eV without RPBE)", "signs": "agree"}, "in_rev-vdW-DF2": {"bonded": "Al to 1 Rh; I to 1 Rh", "bonds_to_the_slab_Å": {"Al1–Rh(s)": [2.34], "I3–Rh(s)": [2.81]}, "own_bonds_Å": {"Al1–F2": 1.66, "Al1–I3": 2.67}, "bader_charge_e": 0.59, "bader_charges_e": {"Al1": 1.97, "F2": -0.88, "I3": -0.5}, "work_function_eV": {"clean": 5.05, "with_it": 5.34}, "d_band_centre_of_the_bonded_atoms_when_clean_eV": -1.61, "largest_move_of_a_slab_atom_Å": 0.1, "wavenumbers_cm-1": "26 30 33 86 127 157 182 293 810", "poses_and_their_eV_above_it_on_the_structures_mesh": [["Al to 1 Rh; I to 1 Rh", 0.0], ["Al to 2 Al and 2 Rh; F to 1 Al", 0.06]], "structure_Å": "Al1 0.00 0.00 2.18; F2 -0.45 -0.62 3.65; I3 1.50 2.15 2.73; Rh(s) -0.23 -0.33 -0.12; Rh(s) 1.51 2.13 -0.09"}, "doubts": ["Some of these results are doubtful; see the notes after them."], "notes_on_the_results": {"doubts": ["It has a pose 0.37 eV lower in rev-vdW-DF2 that counts as broken, though its Al–I distance is only 3.50 Å, so its energy depends on where a bond is taken to end.", "In DFT 3 of its 6 starts didn't stay whole, and the lowest of those became AlF* + I*, so this minimum may be a high and short-lived one, whose energy is no guide to how strongly the face binds it."]}, "run_times": ["a search for a fragment's poses with the learned potential PET-MAD (67 atoms): 336 s on 16 vCPUs (AMD EPYC).", "relaxations with a learned potential, and not DFT (67 atoms): 18 s on one shared H100.", "rev-vdW-DF2 relaxation of a slab, 7 runs (64 to 67 atoms): 21 to 410 s each on 16 vCPUs (AMD EPYC, Intel Xeon).", "rev-vdW-DF2 single point on a slab, with a search for lower electronic states, 4 runs (64 to 67 atoms): 12 to 142 s each on 16 vCPUs (AMD EPYC).", "r²SCAN+rVV10 single point on a slab, with a search for lower electronic states, 2 runs (64 to 67 atoms): 55 to 129 s each on 16 vCPUs (AMD EPYC, Intel Xeon).", "optB88-vdW single point on a slab, with a search for lower electronic states, 2 runs (64 to 67 atoms): 19 to 30 s each on 16 vCPUs (AMD EPYC, Intel Xeon).", "RPBE single point on a slab, with a search for lower electronic states, 2 runs (64 to 67 atoms): 16 to 18 s each on 16 vCPUs (AMD EPYC).", "rev-vdW-DF2 force constants of an adsorbate by finite differences in the DFT code (67 atoms): 192 s on 16 vCPUs (AMD EPYC)."]}